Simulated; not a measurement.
{"formula": "C13H13NO5", "space_group": "Pc", "property": "spin–orbit splittings at the band edges", "method": {"name": "r²SCAN with spin–orbit coupling", "program": "dft", "known_error": "In our tests on 11 semiconductors with no atom heavier than tellurium, r²SCAN's split-off energies were typically 5% under the measured ones (in Carrier and Wei, arXiv:cond-mat/0403409), while its gaps are usually too narrow, and its spin splittings have had only one test against measurement (Sakano et al., arXiv:1205.3005)."}, "notes": ["The bands, and so the gap, were made self-consistent with spin–orbit coupling, with no atom moved.", "Coordinates of k are in the reciprocal axes of the conventional cell.", "The remaining notes are on the crystal's structure and ground state.", "In a crystal of molecules, the gap in r²SCAN+rVV10 was typically 35 to 45% narrower than by G₀W₀ in our tests."], "caution": "The crystal's structure or ground state is in some doubt; see the notes after the results.", "structure": {"cell": {"a": 10.036, "b": 7.665, "c": 7.868, "beta": 104.34}, "sites": [["C", "2a", 0, 0.0514, 0], ["C", "2a", 0.0387, 0.1237, 0.4817], ["C", "2a", 0.0584, 0.3527, 0.0849], ["C", "2a", 0.1022, 0.1801, 0.0671], ["C", "2a", 0.1753, 0.1682, 0.5296], ["C", "2a", 0.2413, 0.1296, 0.1166], ["C", "2a", 0.2763, 0.0413, 0.598], ["C", "2a", 0.5934, 0.2204, 0.0246], ["C", "2a", 0.6183, 0.2994, 0.7221], ["C", "2a", 0.6448, 0.251, 0.2186], ["C", "2a", 0.6796, 0.3184, 0.9214], ["C", "2a", 0.8622, 0.1027, 0.9546], ["C", "2a", 0.9222, 0.3931, 1.0373], ["H", "2a", 0.1336, 0.4508, 0.1426], ["H", "2a", 0.2068, 0.3009, 0.5124], ["H", "2a", 0.3182, 0.2269, 0.1711], ["H", "2a", 0.3833, 0.0805, 0.6361], ["H", "2a", 0.3897, 0.4564, 0.7862], ["H", "2a", 0.3924, 0.4446, 0.4557], ["H", "2a", 0.487, 0.2662, 0.9827], ["H", "2a", 0.5904, 0.0801, 1], ["H", "2a", 0.6125, 0.199, 0.4446], ["H", "2a", 0.6776, 0.4567, 0.9517], ["H", "2a", 0.7802, 0.0109, 0.9051], ["H", "2a", 0.8812, 0.5215, 1.0488], ["H", "2a", 0.9595, 0.2187, 0.4274], ["O", "2a", 0.33, 0.5058, 0.3599], ["O", "2a", 0.5061, 0.3753, 0.6641], ["O", "2a", 0.5695, 0.1744, 0.3122], ["O", "2a", 0.683, 0.2101, 0.635], ["O", "2a", 0.7478, 0.3363, 0.2828], ["N", "2a", 0.8259, 0.2672, 0.9725]], "relaxed_in": "r²SCAN+rVV10", "starting_structure": "a measured one from the Crystallography Open Database"}, "values": {"r²SCAN_gap_without_the_coupling_eV": 2.98, "r²SCAN_gap_with_the_coupling_eV": 2.98, "valence_top_at": "zone-boundary point k = (0, 0.5, 0)", "conduction_bottom_at": "Γ", "valence_spin_splitting_meV": 0, "valence_spin_splitting_coefficient_α_eV_Å": "under 0.05", "conduction_spin_splitting_meV": 0, "conduction_spin_splitting_coefficient_α_eV_Å": "under 0.05"}, "ground_state": {"method": "r²SCAN+rVV10", "program": "dft", "energy_above_hull_meV_per_atom": 173, "magnetic_order": "none"}, "notes_on_the_results": {"notes": ["Without the coupling, neither edge is a threefold level that lies clear of the other bands, so no split-off energy is given.", "Spins at the valence edge: the band's two branches lie within 1 meV of each other. Near the zone-boundary point k = (0, 0.5, 0) they have no splitting that is linear in k, or one with a coefficient under 0.05 eV Å.", "Spins at the conduction edge: the band's two branches lie within 1 meV of each other. Near Γ they have no splitting that is linear in k, or one with a coefficient under 0.05 eV Å.", "The remaining notes are on the crystal's structure and ground state.", "The crystal's relaxation moved far from the starting structure.", "Its volume ends 6% smaller than in the measured structure from which it began. The calculation leaves out thermal and zero-point expansion."]}, "run_times": {"this_property": ["r²SCAN single point, 2 runs (64 atoms): 6 s (18 k-points) and 14 s (72 k-points) on 16 vCPUs (AMD EPYC).", "r²SCAN single point with band energies, 3 runs (64 atoms, 18 k-points): from 7 s (bands at 8 k-points) to 97 s (bands at 69 k-points) on 16 vCPUs, summing to 2.1 min.", "r²SCAN+SOC single point with band energies (64 atoms, 18 k-points, with a search for the band edges over many further k-points): 4.5 min on 16 vCPUs (Intel Xeon).", "Together these used 1.8 vCPU-hours."]}}